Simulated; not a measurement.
{"film": "amorphous In–Ga oxide (In:Ga = 1:1)", "defect": "one H in an oxygen vacancy", "method": "Plane-wave PAW DFT in VASP 6.6.1, with the potentials In_d, Ga_d_GW, Zn, O and H, at 450 eV, in a periodic amorphous cell of about 72 metal atoms, made self-consistent at the one k-point (¼, ¼, ¼). Each run begins with a rough one in PBEsol, which in a charged cell gives a BRMIX warning, as it starts from neutral atoms. Every run is a single point at a structure that r²SCAN relaxed in our DFT code, in a cell that a learned potential had quenched. A defect's structure is a minimum from a search about one site. It needn't be the lowest there, nor its charge the stable one. The cell has one defect for about 100 O, and a uniform background cancels any charge. Its O are matched to the perfect film's by the least movement, which also names any vacant site, and a distance from the defect is from the nearest of that site and its H. r²SCAN and LAK are meta-GGAs, and HSE06 is a screened hybrid. A shift is a core electron's binding energy, as XPS sees it, less its element's mean in the perfect cell. An initial-state shift has no hole, and is that of the depth of r²SCAN's 1s level, for the metals too. A shift with the hole comes from the cost in total energy of taking an electron from one atom's O 1s, In 3d, Ga 2p or Zn 2p shell and out of the cell, while the valence electrons relax, without spin, and the atoms and the other core electrons are held. That cost less the 1s level's depth is set against its mean over eight O, or two atoms of that metal, drawn at random from the perfect cell, and the difference is added to the initial-state shift. A defect's cell is aligned with the perfect one on the levels of the half of the atoms that lie furthest from the defect. The atoms described are any hydroxyl's O, the nearest metal to any H on metal and, where electrons are trapped, the nearby metal or pair of metals whose spheres gain most s electrons in r²SCAN. Beside an H, those must also match the metals that hold the electrons in our DFT code. If that leaves no O or no metal, the most changed one is added, which is that within 4 Å whose 1s level the defect moves most, up or down. In, Ga and Zn count as bonded to O within 2.65, 2.35 and 2.5 Å, and to H within 2.45, 2.2 and 2.25, and H to O within 1.3.", "film's_making": "The film is modelled by 8 cubic, periodic and stoichiometric cells of 180 atoms, with no surface and no hydrogen of their own. A learned potential cooled each from a melt, at 10 K/ps from 1,900 to 700 K, at no pressure. r²SCAN relaxed the cells to zero pressure, though a cube keeps a shear stress of about 1 GPa, and aged them: it put a vacancy (neutral, and +2) or a proton at each O, or a hydride beside each metal atom, relaxed, undid that and relaxed again, and kept any form that was over 0.04 eV lower with no O–O or metal–metal bond. A wider search can still find lower ones. A sputtered or ALD film isn't made so, and its structure may differ.", "known_errors": "An initial-state shift can have the wrong sign beside a defect: in our first 450 or so defects, r²SCAN's hole added 0.4 to 1.0 eV at a hydroxyl, and took 0.3 to 1.0 eV from a metal with trapped electrons, 0.2 ± 0.1 from a hydride's metal and 0.1 ± 0.2 from an O beside a vacancy. Beside a charged defect that was alone, with no free carriers, the shifts would be roughly 0.2 eV higher for each positive charge and lower for each negative one, which can be 100% of them, and that isn't added. The few drawn atoms leave the zero of the shifts with a hole unsure by about 0.04 eV, or 8% of a shift of 0.5 eV. In five defects' cells, a cutoff of 600 eV or four k-points moved r²SCAN's shifts by at most 0.01 eV, or 2% of their mean size. Between gases, such shifts were within about 5% of those of PySCF with all electrons, though each metal had only two or three gases. No larger cell was tried, and no second code has repeated a film.", "lab_check": "Against hydroxyls' measured O 1s shifts in eight crystalline hydroxides and oxyhydroxides, r²SCAN's were 14% (0.16 eV) off on average, mostly too small, which passes our bar of 25%. LAK's and HSE06's were 12% off. In amorphous InGaZnO₄, ZnGa₂O₄ and ZnAl₂O₄, seven separations of O 1s from a metal's line, less the same in that metal's own oxide, were 92% (0.23 eV) off in r²SCAN, which misses that bar, though the sources themselves scatter by 0.1 to 0.3 eV. The shifts of metal–metal bonds in GaSe and InSe had the right sign and were 33% too small, but are too few for a test. No shift at a vacancy or a hydride was checked.", "series": "XPS shifts: single H atoms in oxygen vacancies in amorphous In–Ga oxide (In:Ga = 1:1)", "cell": {"name": "cell 2, site 133", "atoms_with_no_defect": "In36 Ga36 O108", "side_Å": 13.21, "film's_density_g/cm³": 6.02}, "charge": "−1", "hydrogen_is": "H on metal", "metals_about_the_vacant_site_in_the_perfect_film": "InGa2", "atoms_within_4_Å_of_the_defect_or_described_below,_by_their_numbers_in_this_cell,_xyz_in_Å": "the vacant site: 0.42 0.64 0.82; H 179: 0.00 0.00 0.00; Ga 50: 0.10 -1.32 0.95; Ga 61: 0.98 1.36 -0.88; In 10: -0.68 2.41 1.53; O 136: -0.70 2.26 -0.82; O 85: 1.91 -1.70 0.84; O 93: 2.56 0.30 -0.84; O 100: -0.15 -2.71 -0.31; O 144: -2.39 -0.53 -1.46; O 120: -0.71 -1.43 2.56; O 134: -2.64 1.11 0.65; Ga 37: -2.25 1.30 -1.37; O 156: 0.89 0.93 -2.72; In 12: 2.27 1.92 2.99; O 141: 1.82 3.12 -0.71; Ga 55: 3.40 -0.61 0.72; In 24: 1.83 -0.94 -2.77; O 99: -1.15 1.06 3.99; O 168: 3.62 0.36 2.38; O 147: 0.62 3.36 3.24; Ga 56: 1.69 -3.29 -0.30; In 26: -3.62 -0.83 0.34; O 164: -0.21 4.37 0.60; O 131: -0.09 -1.49 -3.63; O 172: -2.75 -2.73 0.78; Ga 51: -1.83 -3.50 -0.58", "about_this_form": ["In r²SCAN this form's highest filled level lies over the conduction edge or within 0.3 eV of it, so in a larger cell the band may take its electrons.", "Its H is bonded as at charge +1, and metals nearby trap the two further electrons. Except in Ga-rich films with no In, such forms nearly always lie over their site's form at +1 in HSE06, even with the Fermi level at the conduction edge."], "atoms": [{"line": "O 1s of atom 147", "is": "the most changed O within 4 Å", "neighbours_(and_how_many_O_each_metal_has)": "Ga at 1.90 Å (5 O), In at 2.20 Å (5 O), In at 2.23 Å (6 O), In at 2.34 Å (5 O)", "from_the_defect_Å": 3.64, "in_the_perfect_film": "Ga at 1.89 Å (5 O), In at 2.08 Å (5 O), In at 2.21 Å (6 O)", "moved_from_there_Å": 0.55, "initial-state_shift_in_r²SCAN_eV": 0.0, "of_which_the_change_from_the_perfect_film_eV": -0.29, "shift_with_the_hole_eV": {"r²SCAN": -0.49, "LAK": -0.56, "HSE06": -0.56}}, {"line": "Ga 2p of atom 50", "is": "the nearest metal to an H on metal", "neighbours": "O at 1.80, 1.86 and 1.89 Å; H at 1.62 Å; nearest metal Ga at 2.83 Å", "from_the_defect_Å": 1.62, "in_the_perfect_film": "O at 1.80, 1.85, 1.88 and 1.93 Å; nearest metal Ga at 2.87 Å", "moved_from_there_Å": 0.22, "initial-state_shift_in_r²SCAN_eV": 0.16, "of_which_the_change_from_the_perfect_film_eV": 0.13, "shift_with_the_hole_eV": {"r²SCAN": -0.1, "LAK": -0.15, "HSE06": -0.12}}, {"line": "In 3d of atom 10", "is": "a metal with a share of the trapped electrons", "neighbours": "O at 2.18, 2.22, 2.34, 2.35 and 2.51 Å; nearest metal Ga at 3.11 Å", "from_the_defect_Å": 2.2, "in_the_perfect_film": "O at 2.17, 2.18, 2.21, 2.21, 2.22 and 2.30 Å; nearest metal Ga at 3.07 Å", "moved_from_there_Å": 0.25, "s_electrons_gained_in_r²SCAN": 0.15, "initial-state_shift_in_r²SCAN_eV": 0.24, "of_which_the_change_from_the_perfect_film_eV": 0.03, "shift_with_the_hole_eV": {"r²SCAN": -0.83, "LAK": -0.8, "HSE06": -0.98}}, {"line": "In 3d of atom 12", "is": "a metal with a share of the trapped electrons", "neighbours": "O at 2.16, 2.20, 2.24, 2.25 and 2.30 Å; nearest metal Ga at 2.95 Å", "from_the_defect_Å": 3.12, "in_the_perfect_film": "O at 2.08, 2.08, 2.15, 2.22 and 2.23 Å; nearest metal Ga at 2.95 Å", "moved_from_there_Å": 0.21, "s_electrons_gained_in_r²SCAN": 0.06, "initial-state_shift_in_r²SCAN_eV": 0.45, "of_which_the_change_from_the_perfect_film_eV": -0.16, "shift_with_the_hole_eV": {"r²SCAN": -0.36, "LAK": -0.35, "HSE06": -0.43}}], "other_atoms_within_4_Å": {"columns": "the atom (and its neighbours), its distance from the defect in Å, its initial-state shift in r²SCAN, and the change in that from the perfect film, in eV", "rows": ["Ga 61 (4 O and 1 H, was 5 O) 1.89 0.67 0.36", "O 136 (InGa3) 2.50 0.32 0.23", "O 85 (Ga3) 2.69 -0.19 0.04", "O 93 (In2Ga2) 2.71 0.70 0.15", "O 100 (Ga3) 2.73 0.25 -0.11", "O 144 (In2Ga) 2.85 -0.27 -0.12", "O 120 (In2Ga) 2.93 -0.34 0.10", "O 134 (In3Ga) 2.94 -0.52 -0.19", "Ga 37 (5 O) 2.94 -0.18 -0.06", "O 156 (In2Ga2) 3.01 0.07 -0.04", "O 141 (Ga3) 3.23 0.45 -0.02", "Ga 55 (5 O) 3.23 0.14 0.00", "In 24 (5 O) 3.45 0.73 0.10", "O 99 (In2Ga) 3.56 -0.04 0.07", "O 168 (In3Ga) 3.57 0.37 -0.20", "Ga 56 (5 O) 3.71 -0.08 0.03", "In 26 (6 O) 3.73 0.15 -0.11", "O 164 (InGa2) 3.79 -0.59 0.02", "O 131 (In3Ga) 3.93 0.16 -0.01", "O 172 (In2Ga) 3.95 -0.21 0.01", "Ga 51 (4 O) 4.00 -0.04 0.02"]}, "initial-state_shifts_in_r²SCAN_of_the_cell's_107_O": {"mean_change_from_the_perfect_film_of_the_15_within_4_Å_eV": -0.02, "greatest_eV": {"here": 0.99, "at_the_same_sites_in_the_perfect_film": 1.05}, "number_over_+0.8_eV": {"here": 2, "at_the_same_sites_in_the_perfect_film": 2}}, "rough_addition_to_the_shifts_beside_the_defect_if_it_were_alone,_with_no_background_or_free_carriers,_as_a_point_charge_in_the_film's_calculated_static_permittivity_eV": -0.2, "mean_seconds_for_one_hole_on_16_vCPUs,_with_the_last_two_starting_from_r²SCAN's_orbitals": {"the start in PBEsol": 278, "r²SCAN": 423, "LAK": 568, "HSE06": 2684}, "run_times": ["r²SCAN ground state, with core levels and field gradients, in VASP, 2 runs (180 atoms): 407 to 576 s each on 16 vCPUs (AMD EPYC, Intel Xeon).", "single points with a core hole in r²SCAN, then LAK, then HSE06, in VASP, 4 runs (180 atoms): 3,342 to 4,885 s each on 16 vCPUs (AMD EPYC, Intel Xeon).", "LAK ground state, with core levels and field gradients, in VASP (180 atoms): 935 s on 16 vCPUs (AMD EPYC).", "HSE06 ground state, with core levels and field gradients, in VASP (180 atoms): 3,838 s on 16 vCPUs (Intel Xeon)."]}